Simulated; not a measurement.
{"formula": "Y6SnP3S2", "space_group": "C2/m", "property": "Mössbauer parameters", "of": {"nucleus": "119Sn"}, "method": {"name": "r²SCAN", "program": "dft", "known_error": "In our tests its isomer shifts missed 27 measured ones by 0.12 mm/s on average, and its splittings were typically a quarter off, and too large for tin(II)."}, "notes": ["The parameters are for atoms at rest. Velocities are for the γ ray of 23.87 keV. The splitting has the sign of eQVzz, for the excited level's tabulated quadrupole moment Q of −132 mb (Stone, IAEA, INDC(NDS)-0833, 2021).", "The isomer shift is against CaSnO₃ or SnO₂, from the density at the nucleus by a straight line that is fitted to the measured shifts of 27 sites. How well it ranks similar crystals hasn't been tested.", "Spin–orbit coupling is left out, which can move the gradients at and beside Sn. In our tests it moved some heavy elements' by next to nothing, and Bi's in Bi₂Se₃ by over half."], "values": {"sites": {"Sn": {"isomer_shift_mm_per_s": 2.01, "quadrupole_splitting_mm_per_s": -0.91, "Vzz_1e21_V_per_m2": 10.7, "asymmetry": 0.33, "Vzz_axis": "along b"}}}, "structure": {"cell": {"a": 17.705, "b": 4.011, "c": 8.185, "beta": 103.45}, "sites": [["Y", "4i", 0.1654, 0, 0.5894], ["Y", "4i", 0.1726, 0, 0.0812], ["Y", "4i", 0.4996, 0, 0.2673], ["Sn", "2a", 0, 0, 0], ["P", "2c", 0, 0, 0.5], ["P", "4i", 0.3327, 0, 0.1696], ["S", "4i", 0.3297, 0, 0.6594]], "relaxed_in": "r²SCAN", "starting_structure": "a calculated one from the Alexandria database"}, "ground_state": {"method": "r²SCAN", "program": "dft", "energy_above_hull_meV_per_atom": 55, "magnetic_order": "none"}, "notes_on_the_results": {"notes": ["By Löwdin's projections, Sn's valence shell holds 1.36 s and 3.27 p electrons, of which the p orbital along the axis of Vzz holds 1.01 electrons, and the two across it 1.13 each on average. These counts move charge from anions to cations, so they compare only between sites with like neighbours, and to about 0.03 electron. In our tests an imbalance of under 0.2 electron followed the gradient poorly. In a few test crystals an s electron was worth about +3.6 mm/s of shift, and a p electron −0.4."]}, "run_times": {"this_property": ["r²SCAN single point with electric field gradients, 2 runs (12 atoms): 9 s (288 k-points) and 19 s (756 k-points) on 16 vCPUs (AMD EPYC).", "r²SCAN single point (12 atoms, 288 k-points): 18 s on 16 vCPUs (AMD EPYC).", "Together these used 12 vCPU-minutes."]}}